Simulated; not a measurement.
{"formula": "Ba5InBr5", "space_group": "C2/m", "property": "orbital make-up of the electronic states", "method": {"name": "r²SCAN+rVV10, with Löwdin's projections of the states", "program": "our DFT code", "known_error": "In our tests on 61 crystals, our DFT code and VASP agreed within 0.05 eV on a centre and 1 point on a share nine times in ten, but another choice of orbitals often changes a share by 10 to 60% of itself, and typically moves a centre by 0.1 eV, or by 0.3 for an early metal's d and 0.7 for a metal's p."}, "notes": ["Our DFT code projects the states on free atoms' orbitals, made orthogonal by Löwdin's method, and our own script averages over energy, so counts and shares are approximate.", "A shell's centre is the mean energy of the middle 80% of its filled states, over all its element's atoms, and its marks are the means around their 10% and 90% points. Its count includes its share of the bonds, so a formally empty shell has one too.", "Energies are from the Fermi level, and states are counted down to −17 eV. A shell may have gaps between its marks, so its centre is a mean and needn't be a level. Weight in a distant band can pull a mark far out, and the centre too.", "Densities of states are of both spins, and are converged to about 5%, except beside narrow peaks and in dips. Those at the Fermi level are averaged over about 0.1 eV, so beside a steep edge they take in its tail.", "The rest of the states lies in shells that aren't named, such as most elements' outer s, or in no orbital, as between the atoms. Most metals' empty p shells aren't projected on, so their neighbours' counts and shares take in part of that weight.", "The empty d shell of Ba is projected on for the shares, and not for the counts.", "The d shell of Ba is wide enough to take in part of the neighbours' states, so its weight at the Fermi level can be too high.", "These states are calculated without spin–orbit coupling, which would split Ba 5p, Br 4p and In 5p."], "structure": {"cell": {"a": 15.047, "b": 6.701, "c": 9.695, "beta": 108.71}, "sites": [["Ba", "2a", 0, 0, 0], ["Ba", "4i", 0.3401, 0, 0.6714], ["Ba", "4i", 0.3372, 0, 0.166], ["In", "2b", 0, 0.5, 0], ["Br", "2d", 0, 0.5, 0.5], ["Br", "4i", 0.1717, 0, 0.8318], ["Br", "4i", 0.1753, 0, 0.3419]], "relaxed_in": "r²SCAN+rVV10", "starting_structure": "a calculated one from the Alexandria database"}, "values": {"filled_shells": {"Ba 5p": {"electrons_per_atom": 5.9, "centre_eV": -14.88, "lower_mark_eV": -15.1, "upper_mark_eV": -14.4}, "In 5s": {"electrons_per_atom": 1.6, "centre_eV": -4.56, "lower_mark_eV": -5.6, "upper_mark_eV": -4.3}, "In 5p": {"electrons_per_atom": 4.0, "centre_eV": -0.47, "lower_mark_eV": -2.7, "upper_mark_eV": -0.2}, "Br 4p": {"electrons_per_atom": 5.8, "centre_eV": -5.58, "lower_mark_eV": -6.0, "upper_mark_eV": -5.1}}, "states_at_the_fermi_level_per_eV_per_atom": 0.21, "mean_states_per_eV_per_atom_in_ranges_from_the_fermi_level": {"−1.5 to 0 eV": 0.36, "−0.3 to 0 eV": 0.44, "0 to 0.3 eV": 0.21, "0 to 1.5 eV": 0.59}, "shares_at_the_fermi_level_percent": {"Ba 5d": 73, "In 5p": 19, "Br 4p": 2, "the rest": 6}, "states_at_the_fermi_level_per_eV_per_atom_of_its_element": {"Ba 5d": 0.34, "In 5s": 0.004, "In 5p": 0.44, "Br 4p": 0.009}}, "ground_state": {"method": "r²SCAN+rVV10", "program": "our DFT code", "energy_above_hull_meV_per_atom": 74, "magnetic_order": "none"}, "notes_on_the_results": {"notes": ["Within 1.5 eV of the Fermi level the density of states, per eV and atom and averaged over about 0.1 eV, is highest (1.25) at −0.50 eV. It stays above half of that from −0.62 to −0.23 eV. Unaveraged, it is under 0.002, as in a gap or a very light band, from about −4.28 to −0.88 eV."]}, "run_times": {"this_property": ["Our DFT code, r²SCAN+rVV10 single point with density of states, 2 runs (11 atoms, 144 k-points, 847-point k-mesh for the density of states): 73 s to 2.1 min each on 16 vCPUs (Intel Xeon).", "Of these, the runs added for the analysis of the shells (methods run: r²SCAN+rVV10) used 34 vCPU-minutes.", "Of these, the runs added for the analysis of the Fermi level (methods run: r²SCAN+rVV10) used 19 vCPU-minutes.", "A calculation may also rest on runs that weren't added for it."]}}